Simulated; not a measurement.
{"formula": "BaSc2Si3O10", "space_group": "P2_1/m", "property": "Seebeck coefficient against doping and temperature", "of": {"carriers": "electrons"}, "method": {"name": "Boltzmann equation at a constant relaxation time, on HSE06's bands with spin–orbit coupling", "program": "The DFT code and BoltzTraP2 26.3.1", "known_error": "In our only tests with gaps over 1 eV in r²SCAN, on three oxides and TiCoSb, whose gaps reach 2.2 eV, it fell short of all 14 measured coefficients, typically by a third. Our tests had bands that were fitted to HSE06's levels at fewer k-points. Our checks add no k-points between the lines that a note describes, so a value can occasionally be off by several times what they show, above all where many bands cross near an edge, as in a supercell."}, "notes": ["Each mass is that of one parabolic band with as many electrons and the same conductivity or Seebeck coefficient.", "The values without an axis are for grains of all orientations side by side. In so low a symmetry the axes are the conductivity's principal ones, which are found anew at each doping and temperature.", "While one sign of carrier conducts, the coefficient depends on how the relaxation time changes with energy, and not on its length. The second set of values has scattering in proportion to the density of states, which in doped crystals missed measurements by more, nearly always falling short, and sometimes had the wrong sign.", "Doping only moves the Fermi level in the static crystal's bands, which is crude at 10²¹ per cm³. Phonon drag and polarons are left out, and whether the crystal can be so doped or so heated isn't calculated.", "The remaining notes are on the crystal's structure and ground state.", "The gap in r²SCAN is typically 20 to 30% too narrow, by our tests."], "caution": "Some of these results are doubtful; see the notes after them.", "structure": {"cell": {"a": 5.281, "b": 11.948, "c": 6.602, "beta": 107.19}, "sites": [["Ba", "2e", 0.2396, 0.25, 0.4758], ["Sc", "4f", 0.1518, 0.6018, 0.1777], ["Si", "2e", 0.427, 0.25, 0.0121], ["Si", "4f", 0.3028, 0.5537, 0.7104], ["O", "2e", 0.1238, 0.25, 0.8614], ["O", "2e", 0.6539, 0.25, 0.8928], ["O", "4f", 0.102, 0.5424, 0.8577], ["O", "4f", 0.1482, 0.6116, 0.4865], ["O", "4f", 0.4566, 0.0608, 0.6989], ["O", "4f", 0.4587, 0.1424, 0.1686]], "relaxed_in": "r²SCAN", "starting_structure": "a measured one from the Crystallography Open Database"}, "values": {"net_doping_per_cm3": [1e+18, 1e+19, 1e+20, 1e+21], "seebeck_coefficient_microvolt_per_K": {"300 K": [-781, -583, -385, -193], "600 K": [-840, -641, -443, -245], "900 K": [-864, -665, -467, -268]}, "seebeck_coefficient_with_scattering_by_density_of_states_microvolt_per_K": {"300 K": [-725, -527, -330, -150], "600 K": [-822, -623, -426, -232], "900 K": [-866, -668, -470, -273]}, "seebeck_coefficient_by_axis_microvolt_per_K": {"best conducting": {"300 K": [-772, -574, -376, -183], "600 K": [-830, -632, -433, -235], "900 K": [-855, -657, -458, -259]}, "second": {"300 K": [-785, -587, -390, -199], "600 K": [null, null, null, null], "900 K": [null, null, null, null]}, "third": {"300 K": [null, null, null, null], "600 K": [-855, -657, -458, null], "900 K": [-861, -662, -464, -264]}}, "conductivity_over_relaxation_time_1e18_per_ohm_m_s": {"300 K": [0.0026, 0.026, 0.26, 2.3], "600 K": [0.0017, 0.017, 0.17, 1.6], "900 K": [0.0013, 0.013, 0.13, 1.2]}, "conductivity_over_relaxation_time_by_axis_1e18_per_ohm_m_s": {"best conducting": {"300 K": [0.0038, 0.038, 0.37, 3.3], "600 K": [0.0023, 0.023, 0.23, 2.1], "900 K": [0.0016, 0.016, 0.16, 1.6]}, "second": {"300 K": [0.0022, 0.022, 0.22, 2.0], "600 K": [null, null, null, null], "900 K": [null, null, null, null]}, "third": {"300 K": [null, null, null, null], "600 K": [0.0014, 0.014, 0.14, 1.3], "900 K": [0.0011, 0.011, 0.11, 1.0]}}, "fermi_level_above_the_conduction_band_bottom_eV": {"300 K": [-0.18, -0.12, -0.06, 0.01], "600 K": [-0.41, -0.29, -0.17, -0.05], "900 K": [-0.66, -0.48, -0.3, -0.12]}, "conductivity_mass_in_electron_masses": {"300 K": [11, 11, 11, 12], "600 K": [17, 17, 17, 18], "900 K": [22, 22, 22, 23]}, "seebeck_mass_in_electron_masses": {"300 K": [9.3, 9.3, 9.3, 9.0], "600 K": [7.3, 7.3, 7.3, 7.0], "900 K": [5.9, 5.9, 5.8, 5.6]}, "highest_power_factor_over_relaxation_time_1e10_W_per_m_K2_s": {"300 K": 8.7, "600 K": 9.6, "900 K": 8.8}, "doping_at_that_power_factor_per_cm3": {"300 K": 1e+21, "600 K": 1e+21, "900 K": 1e+21}, "seebeck_coefficient_at_that_power_factor_microvolt_per_K": {"300 K": -193, "600 K": -245, "900 K": -268}, "gap_of_these_bands_eV": 6.82}, "ground_state": {"method": "r²SCAN", "program": "dft", "energy_above_hull_meV_per_atom": 0, "magnetic_order": "none"}, "notes_on_the_results": {"notes": ["The electrons are so heavy that they may hop rather than move in bands, which the calculation assumes.", "HSE06's levels were calculated at every k-point. A rough fit to them, from r²SCAN's bands, served only to choose the first of those k-points.", "The bands have a gap of 6.82 eV, against a gap of 5.43 eV in r²SCAN with spin–orbit coupling.", "Within 0.3 eV of their bottom, the conduction bands have minima at a point near k = (0.31, 0, −0.18) (2 valleys), at the zone-boundary point k = (0.5, 0.5, −0.5) (one valley, 0.02 eV higher), at Γ (one valley, 0.06 eV higher), at the zone-boundary point k = (0.5, 0, −0.5) (one valley, 0.07 eV higher) and further off at other points. Here k is in the reciprocal axes of the conventional cell. Valleys with a barrier of under 15 meV between them count as one. Where two bands cross, the interpolation can make the crossing look like a valley.", "The sums count the calculated bands' states within 1.2 eV of the band edges, with BoltzTraP2's limit on the Fermi function's argument (fd._FD_XMAX) set to 60. For the second set, our script finds the mean squared velocity at each energy in bins of 0.005 meV, on up to eight randomly shifted k-meshes.", "BoltzTraP2 interpolated the bands from 270 k-points that symmetry leaves distinct, and misses further points near the edges by about 2 meV. The crystal's lattice planes lie up to 11.9 Å apart, so each k-point near a band edge was put on a line of 16 across the zone, at right angles to those planes. As a check, the sums were repeated with lines of half as many, and with a Fourier series that is smoother from one line to the next, each time with other random shifts. That changes the given tables of Seebeck coefficients and conductivities by 5% or less, with a coefficient's size taken as at least 86 μV/K and at most 500. Any that it changes by over 5%, or doesn't give, is null, as is an axis's coefficient wherever its conductivity is. So is any mass or power factor that rests on one, or itself changes by over 10%, or whose best doping isn't settled.", "The highest power factor is sought among the dopings of 10¹⁷ to 10²¹ per cm³ that give the coefficient the carriers' own sign, and leave the Fermi level within 0.5 eV of the gap. At 300, 600 and 900 K it is still rising at one of those limits."]}, "run_times": {"this_property": ["r²SCAN+SOC single point with band energies, 4 runs (32 atoms, 24 k-points): from 20 s (bands at 7 k-points) to 55 s (bands at 49 k-points) on 16 vCPUs (AMD EPYC), summing to 2.8 min.", "Gaussian-process model of a hybrid's correction to the bands, 4 runs: 1 to 3 s each on 4 vCPUs (AMD EPYC), summing to 8 s.", "HSE06+SOC single point with band energies, 6 runs (32 atoms, 12 k-points, light settings): from 68 s (bands at 6 k-points) to 87 s (bands at 9 k-points) on 32 vCPUs (AMD EPYC), summing to 8.1 min.", "HSE06+SOC single point with band energies, 8 runs (32 atoms, 12 k-points, light settings): from 2.6 min (bands at 5 k-points) to 20 min (bands at 44 k-points) on 32 vCPUs (Intel Xeon), summing to 89 min.", "BoltzTraP2, band interpolation and Boltzmann transport, 3 runs (32 atoms, 30 bands): from 28 s (150 irreducible k-points) to 38 s (270 irreducible k-points) on 4 vCPUs (AMD EPYC), summing to 1.7 min.", "BoltzTraP2, band interpolation and search for valleys (32 atoms, 30 bands, 44 irreducible k-points): 2 s on 4 vCPUs (AMD EPYC).", "Together these used 53 vCPU-hours."]}}